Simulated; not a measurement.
{"formula": "Sc6PtGa5", "space_group": "Cmmm", "property": "optical response and colour of a metal", "method": {"name": "r²SCAN", "program": "dft", "known_error": "In our tests on 21 metals, its reflectance near 633 nm missed the measured one by 4 percentage points in the median, but by 19 to 28 in copper, TiN and AuAl₂, and in an earlier test by 38 in VN."}, "notes": ["The spectrum is that of independent particles, without local fields or spin–orbit coupling. The free electrons' damping isn't calculated, but taken as 0.1 eV. The transitions between bands are smeared by 0.1 eV, and their lifetimes, which would smooth peaks and dips, are left out.", "A reflectance is a flat surface's at normal incidence, and the colour is that of its mirror reflection in daylight. They and ε are means over polarisations. The film is free-standing and has that mean ε, and the sunlight is AM1.5G. The sphere is far smaller than the wavelength, and a value for a range is a mean over photon energy.", "The lowest plasmon is taken as the first energy at which ε₁ rises through zero with an ε₂ under 2, or under 5 if that zero is sharp. The strongest peak of energy loss can lie far higher. Over 8 eV ε₁ often grazes zero, so the plasmon can be many eV wide, and another zero could have counted. Its energy hasn't been tested against measurement."], "values": {"unscreened_plasma_energy_of_free_electrons_eV": 2.79, "least_unscreened_plasma_energy_over_polarisations_eV": 2.39, "polarisation_of_plasmon_and_onset": "along c", "lowest_plasmon_eV": 14.04, "interband_onset_eV": null, "reflectance_percent": {"450 nm": 50, "550 nm": 54, "633 nm": 55, "650 nm": 55}, "permittivity_at_633_nm": {"ε1": -0.05, "ε2": 21}, "interband_ε2": {"0.5 eV": 55, "0.75 eV": 43, "1 eV": 34, "1.25 eV": 35, "1.5 eV": 29, "2 eV": 21, "3 eV": 15, "5 eV": 10}, "plasmonic_quality_−ε1/ε2_at_633_nm": 0.0, "colour_CIELAB": {"L*": 78, "a*": 0, "b*": 4, "C*": 4}, "sunlight_absorbed_by_an_opaque_piece_percent": 43, "daylight_through_a_10_nm_film_percent": 23, "width_of_hyperbolic_range_eV": 0.0, "absorption_of_a_small_sphere_in_water_um2_per_um3": {"400 to 700 nm": 15, "700 to 1350 nm": 4.7}, "mean_interband_ε2_from_800_to_2500_nm": 38}, "structure": {"cell": {"a": 4.701, "b": 14.088, "c": 6.718}, "sites": [["Sc", "4k", 0, 0, 0.2491], ["Sc", "8n", 0, 0.3353, 0.2474], ["Pt", "2b", 0.5, 0, 0], ["Ga", "2c", 0.5, 0, 0.5], ["Ga", "4i", 0, 0.1661, 0], ["Ga", "4j", 0, 0.1694, 0.5]], "relaxed_in": "r²SCAN", "starting_structure": "a calculated one from the Alexandria database"}, "ground_state": {"method": "r²SCAN", "program": "dft", "energy_above_hull_meV_per_atom": 62, "magnetic_order": "none"}, "notes_on_the_results": {"notes": ["The free electrons' plasma energy is 2.79 eV (2.8 along a, 2.4 along b and 3.2 along c). The plasmon is given for light polarised along c, where the crystal conducts best. That polarisation's ε₁ first rises through zero at 0.94 eV, but with an ε₂ of 31 that is too damped to count as a plasmon. The lowest zero that is sharp, or has little loss, is the plasmon at 14.04 eV.", "For light polarised along c, the ε₂ of the transitions between bands is already over 1 at 0.3 eV, the lowest energy that is looked at, so no onset is given. A clear window, in which it stays under 1 just above the plasmon, is looked for only where the plasmon lies under 5 eV.", "At 633 nm, by axis, ε is 1.0 + 21i along a, −2.1 + 23i along b and 0.86 + 20i along c. Depending on the polarisation, it reflects 54% along a, 57% along b and 53% along c, a contrast of 5 points by the unrounded values.", "The absorption of a small sphere of it in water has no strong, clear peak between 0.5 and 5 eV, but rises to 50 μm² per μm³ by 5 eV. The sphere's plasmon needs ε₁ near −3.5 and a small ε₂.", "From 0.3 eV, the lowest energy that is looked at, to 0.93 eV, ε₁ is negative for one polarisation and positive for another, and that is the widest of several such stretches. But to count as hyperbolic it has to be larger in size than ε₂ in both, and no such range is 0.05 eV wide. Within that stretch it comes nearest at 0.52 eV, where ε is −13 + 48i along a, 22 + 61i along b and −25 + 67i along c."]}, "run_times": {"this_property": ["r²SCAN single point with independent-particle optics (12 atoms, 270 k-points, 135-point k-mesh for the optics, 176 bands, k·p interpolation between the k-points): 2.3 min on 4 vCPUs (AMD EPYC)."]}}